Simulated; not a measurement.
{"formula": "MnFeCoGa", "space_group": "Pmmm", "property": "Bader charges", "method": {"name": "r²SCAN, with Bader's analysis of the density", "program": "our DFT code", "known_error": "In our tests on over 100 crystals, our DFT code's and VASP's mean charges of an element differed by 0.01 e in the median, and by about 0.3 e at most, in perchlorates, where our DFT code's match a calculation with all the electrons."}, "notes": ["A Bader charge is not an oxidation state: in a salt it's usually smaller, and in an alloy it also counts how the atoms share the space.", "Our own script averages the atoms' charges, and gives any maximum of the density on a bond between two like atoms of a non-metal or metalloid to those atoms.", "Electrons between the atoms, as in an electride, count as an atom's unless the density has a maximum there.", "The remaining notes are on the crystal's structure and ground state.", "r²SCAN puts the magnetic metals Cr, Fe and Co too low in energy beside many of their compounds, so one that has been made can seem unstable, most of all where that element is among its competing phases.", "r²SCAN can give a metal moments that are too large, or that the real one lacks, and can choose the wrong order."], "values": {"mean_charges_e": {"Mn": 0.38, "Fe": 0.04, "Co": -0.24, "Ga": -0.19}, "mean_basin_volumes_Å3": {"Mn": 11.3, "Fe": 12.1, "Co": 12.6, "Ga": 13.6}}, "structure": {"cell": {"a": 3.774, "b": 3.768, "c": 3.489}, "sites": [["Mn", "1a", 0, 0, 0], ["Fe", "1f", 0.5, 0.5, 0], ["Co", "1g", 0, 0.5, 0.5], ["Ga", "1d", 0.5, 0, 0.5]], "relaxed_in": "r²SCAN", "starting_structure": "a calculated one from the Alexandria database"}, "ground_state": {"method": "r²SCAN", "program": "our DFT code", "energy_above_hull_meV_per_atom": 57, "magnetic_order": "ferromagnetic"}, "run_times": {"this_property": ["Our DFT code, r²SCAN single point with Bader charges (4 atoms, 4,312 k-points, spin-polarised): 50 s on 16 vCPUs (Intel Xeon)."]}}